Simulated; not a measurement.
{"formula": "Mg2Rh2Si", "space_group": "P4/mbm", "property": "relaxed structure and formation energy", "method": {"name": "r²SCAN", "program": "dft", "known_error": "On alloys and other crystals with few anions or none in our tests, it missed measured formation enthalpies by 0.05 eV per atom and volumes by 1.5% on average. Its competing phases and elements may have used any of our builds. Put on one zero, their energies agreed within 0.13 meV per atom in nine of ten, but about one magnetic run in fifty ended in another state."}, "notes": ["A learned potential took the relaxation's first steps, and DFT finished it. No distortion of lower symmetry was looked for, except any that an order of spins or orbitals brings, so the crystal may be unstable against one.", "The hull is built from a list of measured and predicted phases of these elements, in the same method. Most of those were relaxed by a learned potential and then loosely by DFT, which in a few left the potential's cell as it was.", "In our tests the cohesive energies of 22 transition metals missed by 0.4 eV per atom on average, and a compound carries its elements' errors in proportion.", "The states at the Fermi level are averaged over about 0.1 eV.", "The formation energy is relative to hcp Mg, fcc Rh and diamond Si.", "Our list of phases has no other structure of this formula, so none was compared."], "values": {"formation_energy_eV_per_atom": -0.689, "energy_above_hull_meV_per_atom": 12, "cohesive_energy_eV_per_atom": 4.48, "band_gap_eV": 0.0, "states_at_fermi_level_per_eV_per_atom": 0.43, "unenhanced_sommerfeld_coefficient_mJ_per_K2_per_mol_of_atoms": 1.03, "density_g_per_cm3": 5.89, "volume_Å3_per_atom": 15.92, "magnetic_order": "none", "dimensions_of_bonding": 3, "is_polar": false, "nearest_neighbours_Å": {"Rh–Si": 2.31, "Mg–Rh": 2.66}, "neighbours": {"Mg": "6 Rh (2 at 2.66 and 4 at 2.89 Å), 5 Mg (1 at 2.83 and 4 at 3.22 Å) and 4 Si at 3.13 Å", "Rh": "2 Si at 2.31 Å (137° apart), 1 Rh at 2.63 Å and 6 Mg (2 at 2.66 and 4 at 2.89 Å)", "Si": "4 Rh at 2.31 Å and 8 Mg at 3.13 Å [distorted cuboctahedron]"}, "lowest_mixture_of_other_formulas": [{"formula": "Mg2Rh3Si", "space_group": "Cmmm", "share_of_atoms": 0.4, "formation_energy_eV_per_atom": -0.768, "structure_is_from": "Alexandria"}, {"formula": "Mg3Rh2Si", "space_group": "Fd-3m", "share_of_atoms": 0.4, "formation_energy_eV_per_atom": -0.612, "structure_is_by_analogy": true}, {"formula": "MgRhSi", "space_group": "Pnma", "share_of_atoms": 0.2, "formation_energy_eV_per_atom": -0.745, "structure_is_from": "OQMD"}], "energy_above_that_mixture_meV_per_atom": 12}, "structure": {"cell": {"a": 6.091, "c": 4.291}, "sites": [["Mg", "4g", 0.1643, 0.6643, 0], ["Rh", "4h", 0.3474, 0.8474, 0.5], ["Si", "2b", 0, 0, 0.5]], "relaxed_in": "r²SCAN", "before_relaxation": {"source": "a calculated one from the Open Quantum Materials Database", "space_group": "P4/mbm", "cell": {"a": 6.15, "c": 4.314}, "sites": [["Mg", "4g", 0.1644, 0.6644, 0], ["Rh", "4h", 0.3473, 0.8473, 0.5], ["Si", "2b", 0, 0, 0.5]]}}, "notes_on_the_results": {"notes": ["The relaxed crystal is itself among the listed phases, one from OQMD.", "No lower state came from starting with parallel or opposed spins."]}, "run_times": {"relaxation_and_ground_state": ["The learned potential PET-MAD, first guess at the structure, which DFT may not use (10 atoms): 12 s on 4 vCPUs (AMD EPYC).", "r²SCAN single point, 10 runs: from 6 s (10 atoms, 200 k-points, light settings) to 27 s (20 atoms, 100 k-points, spin-polarised, light settings) on 4 vCPUs (AMD EPYC), summing to 2.6 min.", "r²SCAN single point (20 atoms, 100 k-points, spin-polarised, light settings): 9 s on 16 vCPUs (AMD EPYC).", "r²SCAN relaxation (10 atoms, 216 k-points, 6 steps): 18 s on 4 vCPUs (AMD EPYC).", "r²SCAN relaxation (10 atoms, 512 k-points, 4 steps): 9 s on 16 vCPUs (AMD EPYC).", "r²SCAN single point with band energies (10 atoms, 300 k-points, bands at 153 k-points): 8 s on 16 vCPUs (AMD EPYC).", "Together these used 19 vCPU-minutes."]}}